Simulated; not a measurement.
{"property": "how strain changes a hop's barrier", "host": "rutile GeO2", "formula": "GeO2", "defect": "an interstitial Ti", "symbol": "Ti_i", "method": "Plane-wave PAW DFT, in a supercell of 144 sites with one k-point away from Γ, Gaussian smearing of 0.01 eV and no symmetry, at 0 K and without vibrations, dispersion or spin–orbit coupling. The starts are the lowest form and the highest saddle of the lowest path for long-range travel that a search with elastic bands had found in r²SCAN, without strain and with an older build. r²SCAN relaxed the atoms to 0.005 eV/Å without strain, and to 0.01 at each strain of the series. The saddle, to twice those forces, came from a minimum-mode search that tested its curvature and order once but not its ends, and was mostly followed by relaxations across that mode and our own Newton steps along it. HSE06, PBEsol and DD-r²SCAN each moved the atoms again, without strain. Each method has its own lattice and elastic constants, and its cutoff's middle is 570 eV in r²SCAN, 510 eV in HSE06, 510 eV in PBEsol and 570 eV in DD-r²SCAN. DD-r²SCAN is a dielectric-dependent global hybrid on r²SCAN, whose 24.9% of exact exchange is the inverse of r²SCAN's optical permittivity. Each relaxed cell was searched for lower electronic states. A strained one starts from the unstrained structure and magnetic order, so another form may come lower under strain. Dipoles come from the stress less the perfect supercell's, averaged over the defect's own symmetry. Charged formation energies have Kumagai and Oba's correction, with r²SCAN's static permittivity and its slope in the strain. Their dipoles take the band edge's own slope, in place of the program's estimated offset. A barrier is a plain difference of energies.", "known_error": "This kind missed its check against measurements. The main methods missed five measured migration volumes, all small, by 93% of their mean size on average. Only one was in a host with a gap, germanium, where r²SCAN has the right sign but over twice the size. No saddle's anisotropy was checked. A migration volume can depend on the supercell's size, mostly in oxides and Ge. In r²SCAN a larger supercell changed 13 of 77 migration volumes by over 10% and 0.5 Å³, with a median of 19% among those. Ten of them were among the 32 in oxides, and two among the five in Ge.", "definitions": "Strain and stress are positive in tension. The conventional cell's a lies along x and its b in the plane of x and y, and tensors are listed as xx, yy, zz, yz, xz and xy. The elastic dipole is minus the formation energy's slope in the strain, with the atoms' chemical potentials fixed. The relaxation volume is that energy's slope in the pressure, where 1 Å³ is 6.24 meV/GPa. It's the crystal's change of volume at a fixed number of sites. An atom's listed neighbours are only its nearest, and may leave out bonds that are over about a tenth longer. A charged defect's values depend on where its electrons go, and have the Fermi level tied to the valence band's top unless they name the conduction band. Where a strain splits either edge, dipoles and slopes take its mean. The barrier is the saddle's energy over the lowest form's, which needn't lie beside it, and leaves out the defect's formation. The migration dipole is the saddle's less the mean over the lowest form's orientations, and a positive migration volume means that pressure raises the barrier. Under biaxial strain the crystal is a film on the named plane with a free face, and under uniaxial stress a bar along the named direction with free sides, both by linear elasticity. Slopes are for the printed orientation under each equivalent plane or direction. The series takes at each sign the one that lowers the energy most, as if the defect could turn, and does so for the form and the saddle separately, so it gives the easiest copy of this hop, which needn't be enough for long-range travel. The barrier's slopes hold only while a strain splits the lowest form's orientations by less than kT.", "notes": ["In its lowest form the added Ti has taken a site of Ge, and the lattice nearby has made room for the Ge that it ousted.", "This charge needn't be the stable one at a given Fermi level.", "The series changes the barrier by more than the margin at which the search met another form and another path's top. No such rival was strained, so at the larger strains this needn't be the barrier to travel.", "Without strain, one such path runs only along one line, or any equivalent one, and the search found none as low that spreads further.", "PBEsol has no value for the saddle, since its spin was shared out differently.", "In r²SCAN the search for lower electronic states lowered the saddle by 0.07 eV, and the values are for that lower state.", "At a biaxial strain of +2% in r²SCAN, the saddle may have changed its form, as an atom moved 0.25 Å, its spin moved and its energy is 159 meV lower than the stresses account for.", "At some strains the program doubted the state or energy of the saddle (changed_orbitals, lower_energy_magnetic_state)."], "host_crystal": {"space_group": "P4_2/mnm", "a_b_c_Å": {"r²SCAN": [4.412, 4.412, 2.87], "HSE06": [4.408, 4.408, 2.861], "PBEsol": [4.428, 4.428, 2.884], "DD-r²SCAN": [4.369, 4.369, 2.844]}, "volume_per_atom_Å3": {"r²SCAN": 9.31, "HSE06": 9.27, "PBEsol": 9.42, "DD-r²SCAN": 9.05}, "bulk_modulus_GPa": {"r²SCAN": 241, "HSE06": 244, "PBEsol": 220, "DD-r²SCAN": 274}, "elastic_constants_in_r²SCAN_GPa": {"C11": 324, "C12": 181, "C13": 177, "C33": 581, "C44": 157, "C66": 259}, "band_gap_eV": {"r²SCAN": 2.5, "HSE06": 3.85, "PBEsol": 1.58, "DD-r²SCAN": 5.43}, "gap_under_pressure_meV_per_GPa": {"r²SCAN": 51.4, "HSE06": 52.8, "PBEsol": 51.4, "DD-r²SCAN": 52.1}}, "lowest_form": {"charge": 2, "net_spin_μB": 0, "structure_in_r²SCAN": {"point_group_within_0.1_Å": "2", "in_words": "One Ti has 6 O at 1.91 to 1.97 Å, and lies on a site of Ge, which in the perfect crystal has 6 neighbours at a mean 1.89 Å. One Ge lies between the sites, with 3 O at 1.77 to 1.81 Å, 1 O at 1.98 Å and 1 Ge at 2.26 Å. A second has the same distances. A site of Ge, which in the perfect crystal has 6 neighbours at a mean 1.89 Å, is empty, with 6 O at 2.10 to 2.15 Å from its middle.", "nearest_atoms_Å": ["Ti 0.00 0.00 2.22", "Ge -0.26 -1.10 -0.74", "Ge 0.26 1.10 -0.74", "O 1.46 -1.51 -0.73", "O -1.46 1.51 -0.73", "O -0.95 -0.97 -2.40", "O 0.95 0.97 -2.40", "O -0.98 -0.98 0.91", "O 0.98 0.98 0.91", "O -0.88 -0.87 3.67", "O 0.88 0.87 3.67", "O -1.39 1.39 2.12", "O 1.39 -1.39 2.12", "O -1.20 -2.84 -0.75", "O 1.20 2.84 -0.75"]}, "Bader_charges_and_volumes_in_r²SCAN": "Ti +2.38 e and 6.6 Å³; Ge +1.96 e and 8.0 Å³; Ge +1.97 e and 8.0 Å³; the perfect host's Ge +2.61 e and 5.9 Å³; the perfect host's O -1.31 e and 11.0 Å³", "elastic_dipole_eV": {"r²SCAN": [40.2, 39.6, 45.7, 0.0, 0.0, -6.8], "HSE06": [40.3, 39.8, 46.1, 0.0, 0.0, -6.9], "PBEsol": [37.1, 35.5, 42.2, 0.0, 0.0, -6.4], "DD-r²SCAN": [43.7, 43.5, 49.2, 0.0, 0.0, -6.7]}, "relaxation_volume_Å3": {"r²SCAN": 27.1, "HSE06": 26.9, "PBEsol": 27.0, "DD-r²SCAN": 26.1}, "relaxation_volume_with_the_Fermi_level_at_the_conduction_band_Å3": {"r²SCAN": 43.6, "HSE06": 43.8, "PBEsol": 43.5, "DD-r²SCAN": 42.8}}, "saddle": {"charge": 2, "net_spin_μB": 0, "structure_in_r²SCAN": {"point_group_within_0.1_Å": "1", "in_words": "One Ti lies between the sites, with 5 O at 1.88 to 2.07 Å, 1 O at 2.43 Å, 2 Ge at 2.52 Å and 1 Ge at 2.69 Å. The host's other largest moves are Ge by 0.50 Å and O by 0.42 Å. The largest moments, in μB, are 0.30 on Ti and -0.20 on Ge.", "nearest_atoms_Å": ["Ti 0.00 0.00 0.00", "O -0.48 1.39 -1.17", "O -1.23 -1.35 0.51", "O 1.80 0.71 0.20", "O -0.59 1.01 1.65", "O 1.01 -1.45 -1.09", "O 1.06 -1.48 1.61", "Ge -2.16 -0.29 -1.28", "Ge 0.37 2.48 0.20", "Ge 0.26 -2.66 0.31"]}, "Bader_charges_and_volumes_in_r²SCAN": "Ti +1.96 e and 7.2 Å³", "elastic_dipole_eV": {"r²SCAN": [39.8, 31.5, 30.3, -5.4, -3.7, 10.5], "HSE06": [38.9, 28.4, 25.6, -5.4, -4.3, 8.1], "DD-r²SCAN": [40.1, 29.3, 24.0, -5.3, -4.5, 8.3]}, "relaxation_volume_Å3": {"r²SCAN": 23.2, "HSE06": 21.4, "DD-r²SCAN": 19.3}, "relaxation_volume_with_the_Fermi_level_at_the_conduction_band_Å3": {"r²SCAN": 39.6, "HSE06": 38.3, "DD-r²SCAN": 36.0}}, "hop": {"largest_moves_between_its_ends": "Ti by (0.4, 0.5, 1.4) Å", "barrier_eV": {"r²SCAN": 1.94, "HSE06": 1.9, "DD-r²SCAN": 1.75}, "migration_dipole_eV": {"r²SCAN": [-0.1, -8.4, -15.4, -5.4, -3.7, 10.5], "HSE06": [-1.1, -11.6, -20.5, -5.4, -4.3, 8.1], "DD-r²SCAN": [-3.5, -14.3, -25.3, -5.3, -4.5, 8.3]}, "migration_volume_Å3": {"r²SCAN": -4.0, "HSE06": -5.5, "DD-r²SCAN": -6.8}, "slopes_of_the_barrier": {"meV_per_%_of_biaxial_strain": {"(0 0 1)": {"r²SCAN": -9, "HSE06": 3, "DD-r²SCAN": 24}}, "meV_per_%_of_strain_under_uniaxial_stress": {"[1 0 0]": {"r²SCAN": -64, "HSE06": -75, "DD-r²SCAN": -74}, "[0 1 0]": {"r²SCAN": 59, "HSE06": 77, "DD-r²SCAN": 86}}}, "classical_rates_with_an_assumed_prefactor_of_1e13_per_s": {"at_400_°C": {"log10_of_hops_per_s": {"r²SCAN": -1.5, "HSE06": -1.2, "DD-r²SCAN": -0.1}, "factor_at_1_GPa_of_pressure": {"r²SCAN": 1.5, "HSE06": 1.8, "DD-r²SCAN": 2.1}, "range_of_the_methods_in_decades": 1.4}}}, "agreement_of_the_methods": "Each of the defect's volumes and slopes has 3 to 4 methods. Of the 8 that aren't close to zero, they differ on the sign of 1 (the biaxial slope for the barrier on (0 0 1)), and their range is a median 16% of the largest size.", "series_in_r²SCAN": {"hydrostatic_pressure": {"volume_change_%": [-1.5, 0.0, 1.5], "pressure_GPa": [3.79, 0.0, -3.44], "lowest_form": {"mean_distance_from_Ti_to_its_6_nearest_O_Å": [1.918, 1.927, 1.937]}, "saddle": {"mean_distance_from_Ti_to_its_5_nearest_O_Å": [1.964, 1.965, 1.966]}, "barrier_eV": [1.839, 1.942, 2.02]}, "biaxial_strain_on_(0 0 1)": {"strain_%": [-2.0, -1.0, 0.0, 1.0, 2.0], "stress_GPa": [-8.91, -4.21, 0.0, 3.72, 6.98], "volume_change_per_unit_strain": 1.39, "lowest_form": {"mean_distance_from_Ti_to_its_6_nearest_O_Å": [1.911, 1.919, 1.927, 1.936, 1.944]}, "saddle": {"mean_distance_from_Ti_to_its_5_nearest_O_Å": [1.955, 1.959, 1.965, 1.974, 1.988]}, "barrier_eV": [1.862, 1.926, 1.942, 1.905, 1.596]}, "uniaxial_stress_along_[1 0 0]_unless_another_is_named": {"strain_%": [-1.0, 0.0, 1.0], "stress_GPa": [-2.09, 0.0, 2.06], "volume_change_per_unit_strain": 0.37, "lowest_form": {"direction": ["[0 1 0]", null, "[1 0 0]"], "mean_distance_from_Ti_to_its_6_nearest_O_Å": [1.925, 1.927, 1.929]}, "saddle": {"direction": ["[0 1 0]", null, "[1 0 0]"], "mean_distance_from_Ti_to_its_5_nearest_O_Å": [1.962, 1.965, 1.965]}, "barrier_eV": [1.891, 1.942, 1.884]}}, "run_times": ["r²SCAN relaxation and search for lower states of the perfect supercell, in the DFT code (144 atoms): 155 s on 8 vCPUs (Intel Xeon).", "r²SCAN relaxation and search for lower states, in the DFT code (145 atoms): 214 s on 8 vCPUs (Intel Xeon).", "r²SCAN relaxations and searches for lower states under strain of the perfect supercell, in the DFT code, 4 runs (144 atoms): 183 to 333 s each on 8 vCPUs (AMD EPYC).", "r²SCAN relaxations and searches for lower states under strain, in the DFT code (145 atoms): 1,854 s on 8 vCPUs (Intel Xeon).", "r²SCAN saddle search and search for lower states, in the DFT code (145 atoms): 5,962 s on 8 vCPUs (Intel Xeon).", "r²SCAN saddle searches and searches for lower states under strain, in the DFT code (145 atoms): 20,204 s on 8 vCPUs (AMD EPYC 9755).", "HSE06 relaxation and search for lower states of the perfect supercell, in the DFT code (144 atoms): 21 s on one H200.", "HSE06 relaxation and search for lower states, in the DFT code (145 atoms): 25 s on one H100.", "HSE06 saddle search and search for lower states, in the DFT code (145 atoms): 362 s on one H100.", "PBEsol relaxation and search for lower states of the perfect supercell, in the DFT code (144 atoms): 51 s on 8 vCPUs (AMD EPYC).", "PBEsol relaxation and search for lower states, in the DFT code (145 atoms): 90 s on 8 vCPUs (AMD EPYC 9755).", "PBEsol saddle search and search for lower states, in the DFT code (145 atoms): 1,345 s on 8 vCPUs (AMD EPYC 9755).", "DD-r²SCAN relaxation and search for lower states of the perfect supercell, in the DFT code (144 atoms): 28 s on one H200.", "DD-r²SCAN relaxation and search for lower states, in the DFT code (145 atoms): 38 s on one H100.", "DD-r²SCAN saddle search and search for lower states, in the DFT code (145 atoms): 540 s on one H100."]}